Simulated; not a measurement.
{"formula": "BaP3", "space_group": "P2_1/c", "property": "Seebeck coefficient against doping and temperature", "of": {"carriers": "holes"}, "method": {"name": "Boltzmann equation at a constant relaxation time, on HSE06's bands with spin–orbit coupling, as our own script fitted them to its levels and r²SCAN's", "program": "The DFT code and BoltzTraP2 26.3.1", "known_error": "In our only tests with gaps over 1 eV in r²SCAN, on three oxides and TiCoSb, whose gaps reach 2.2 eV, it fell short of all 14 measured coefficients, typically by a third."}, "notes": ["BoltzTraP2 interpolated the bands from 480 k-points that symmetry leaves distinct, and misses further points near the edges by about 3 meV.", "Each mass is that of one parabolic band with as many holes and the same conductivity or Seebeck coefficient.", "The values without an axis are for grains of all orientations side by side. In so low a symmetry the axes are the conductivity's principal ones, which are found anew at each doping and temperature.", "While one sign of carrier conducts, the coefficient depends on how the relaxation time changes with energy, and not on its length. The second set of values has scattering in proportion to the density of states, which in doped crystals missed measurements by more, nearly always falling short, and sometimes had the wrong sign.", "The highest power factor is sought among the dopings of 10¹⁷ to 10²¹ per cm³ that give the coefficient the carriers' own sign, and leave the Fermi level within 0.5 eV of the gap.", "Doping only moves the Fermi level in the static crystal's bands, which is crude at 10²¹ per cm³. Phonon drag and polarons are left out, and whether the crystal can be so doped or so heated isn't calculated.", "The remaining notes are on the crystal's structure and ground state.", "A real form can lie above another if it is made at high pressure or temperature. DFT can also misrank two forms, as r²SCAN puts rutile above anatase, and hcp Co above bcc.", "The gap in r²SCAN+rVV10 is typically 20 to 30% too narrow, by our tests."], "structure": {"cell": {"a": 6.502, "b": 7.759, "c": 8.19, "beta": 104.81}, "sites": [["Ba", "4e", 0.1894, 0.1133, 0.3027], ["P", "4e", 0.1964, 0.7281, 0.5423], ["P", "4e", 0.3098, 0.5396, 0.1865], ["P", "4e", 0.4609, 0.6311, 0.4443]], "relaxed_in": "r²SCAN+rVV10", "starting_structure": "a calculated one from the Materials Project"}, "values": {"net_doping_per_cm3": [1e+18, 1e+19, 1e+20, 1e+21], "seebeck_coefficient_microvolt_per_K": {"300 K": [629, 432, 249, 94], "600 K": [724, 525, 329, 139], "900 K": [757, 559, 360, 163]}, "seebeck_coefficient_with_scattering_by_density_of_states_microvolt_per_K": {"300 K": [510, 314, 141, 59], "600 K": [647, 450, 259, 107], "900 K": [712, 514, 318, 140]}, "seebeck_coefficient_by_axis_microvolt_per_K": {"best conducting": {"300 K": [633, 437, 257, 103], "600 K": [733, 535, 338, 146], "900 K": [763, 565, 367, 167]}, "second": {"300 K": [631, 434, 247, 84], "600 K": [715, 517, 320, 128], "900 K": [748, 550, 351, 153]}, "third": {"300 K": [612, 415, 232, 91], "600 K": [716, 518, 323, 139], "900 K": [758, 560, 362, 168]}}, "conductivity_over_relaxation_time_1e18_per_ohm_m_s": {"300 K": [0.026, 0.25, 2.4, 20], "600 K": [0.02, 0.2, 2.0, 17], "900 K": [0.017, 0.17, 1.6, 15]}, "conductivity_over_relaxation_time_by_axis_1e18_per_ohm_m_s": {"best conducting": {"300 K": [0.034, 0.33, 3.2, 29], "600 K": [0.028, 0.28, 2.8, 26], "900 K": [0.024, 0.24, 2.4, 22]}, "second": {"300 K": [0.029, 0.29, 2.9, 23], "600 K": [0.022, 0.22, 2.2, 18], "900 K": [0.018, 0.18, 1.7, 15]}, "third": {"300 K": [0.014, 0.14, 1.3, 9.2], "600 K": [0.0097, 0.097, 0.95, 8.0], "900 K": [0.0079, 0.079, 0.78, 6.9]}}, "fermi_level_below_the_valence_band_top_eV": {"300 K": [-0.11, -0.05, 0.01, 0.11], "600 K": [-0.3, -0.18, -0.06, 0.09], "900 K": [-0.51, -0.33, -0.15, 0.05]}, "conductivity_mass_in_electron_masses": {"300 K": [1.1, 1.1, 1.2, 1.4], "600 K": [1.4, 1.4, 1.4, 1.6], "900 K": [1.7, 1.7, 1.7, 1.9]}, "seebeck_mass_in_electron_masses": {"300 K": [2.9, 2.9, 3.1, 3.4], "600 K": [3.0, 3.0, 3.0, 2.7], "900 K": [2.6, 2.6, 2.5, 2.3]}, "highest_power_factor_over_relaxation_time_1e10_W_per_m_K2_s": {"300 K": 21, "600 K": 36, "900 K": 40}, "doping_at_that_power_factor_per_cm3": {"300 K": 5e+20, "600 K": 6e+20, "900 K": 7e+20}, "seebeck_coefficient_at_that_power_factor_microvolt_per_K": {"300 K": 144, "600 K": 179, "900 K": 189}, "gap_of_these_bands_eV": 2.05}, "ground_state": {"method": "r²SCAN+rVV10", "program": "dft", "energy_above_hull_meV_per_atom": 12, "magnetic_order": "none"}, "notes_on_the_results": {"notes": ["The bands are r²SCAN's, corrected by a fit to HSE06's own levels at 37 k-points. Near the edges the fit misses a point that is left out of it by about 6 meV, on average.", "The bands have a gap of 2.05 eV, against a gap of 1.62 eV in r²SCAN with spin–orbit coupling.", "Within 0.3 eV of their top, the valence bands have maxima at a point near k = (0.5, 0.44, 0) (one valley), at the zone-boundary point k = (0.5, 0.5, 0) (one valley, 0.02 eV lower), at a point near k = (0, 0.21, 0) (2 valleys, 0.04 eV lower), at the zone-boundary point k = (0.5, 0.5, −0.5) (one valley, 0.06 eV lower) and further off at other points. Here k is in the reciprocal axes of the conventional cell. Valleys with a barrier of under 15 meV between them count as one.", "The remaining notes are on the crystal's structure and ground state.", "The crystal lies 12 meV per atom above another structure of this formula, one from the Materials Project in space group C2/m."]}, "run_times": {"this_property": ["r²SCAN single point (16 atoms, 24 k-points): 15 s on 4 vCPUs (Intel Xeon).", "r²SCAN single point (16 atoms, 96 k-points): 8 s on 16 vCPUs (Intel Xeon).", "r²SCAN single point with band energies, 3 runs (16 atoms, 24 k-points): from 8 s (bands at 37 k-points) to 17 s (bands at 97 k-points) on 16 vCPUs (Intel Xeon), summing to 41 s.", "r²SCAN+SOC single point with band energies, 8 runs (16 atoms, 24 k-points): from 13 s (bands at 6 k-points) to 1.8 min (bands at 128 k-points) on 16 vCPUs (Intel Xeon), summing to 7.4 min.", "Gaussian-process model of a hybrid's correction to the bands, 3 runs: 3 to 6 s each on 4 vCPUs (AMD EPYC), summing to 12 s.", "HSE06+SOC single point with band energies, 2 runs (16 atoms, 12 k-points, light settings): 3.5 min (bands at 13 k-points) and 4.2 min (bands at 18 k-points) on 16 vCPUs (Intel Xeon).", "BoltzTraP2, band interpolation and Boltzmann transport (16 atoms, 14 bands, 480 irreducible k-points): 6 s on 4 vCPUs (AMD EPYC).", "BoltzTraP2, band interpolation and search for valleys (16 atoms, 14 bands, 480 irreducible k-points): 3 s on 4 vCPUs (AMD EPYC).", "Together these used 4.3 vCPU-hours."]}}